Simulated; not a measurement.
{"formula": "Sb4As2Se3", "space_group": "C2/m", "property": "point defect", "of": {"defect": "Se vacancy", "site": ["Se", "4i", 0.1896, 0, 0.8053]}, "method": {"name": "HSE06 supercell at one k-point, with the atoms held where r²SCAN+rVV10 left them after a search in PBEsol, and corrected for its size", "program": "VASP 6.6.1, with our DFT code for the band gap and the permittivities, and pydefect 0.10.1 for the correction", "known_error": "Seven anion vacancies' levels were 0.5 eV from measured ones on average; those tests had no host whose gap r²SCAN closes."}, "caution": "Some of these results are doubtful; see the notes after them.", "values": {"stable_charges": [0], "further_charges_may_be_stable": true, "transition_levels": []}, "structure": {"cell": {"a": 14.017, "b": 3.977, "c": 10.52, "beta": 121.88}, "sites": [["Sb", "4i", 0.184, 0, 0.32], ["Sb", "4i", 0.3969, 0, 0.1053], ["As", "4i", 0.4042, 0, 0.5988], ["Se", "2a", 0, 0, 0], ["Se", "4i", 0.1896, 0, 0.8053]], "relaxed_in": "r²SCAN+rVV10", "starting_structure": "a calculated one from the Alexandria database"}, "ground_state": {"method": "r²SCAN+rVV10", "program": "our DFT code", "energy_above_hull_meV_per_atom": 76, "magnetic_order": "none"}, "notes_on_the_results": {"notes": ["Charges from +2 to 0 were calculated, in a supercell of 54 atoms whose images lie 10.8 Å apart. There, at one mean-value k-point, away from Γ, VASP relaxed eight defect structures with PBEsol, and then, with r²SCAN+rVV10, the best at each charge that the defect held. A relaxation stops, often at its first step in the second functional, once it is predicted to gain under 4 meV more in the first or 8 meV in the second, and that gain is counted. One that runs out of steps may have up to 50 meV left. The size correction (after Kumagai and Oba) uses a static permittivity taken as 80 to over 200 by axis. In our DFT code's perturbation theory with r²SCAN a polar vibration is imaginary, at 70i cm⁻¹, perhaps only for want of k-points, and that vibration is taken as real and very soft. That functional gives this crystal next to no gap, so the permittivity is a rough one, from a coarse k-mesh that avoids the points of high symmetry. Of two sites it is on the one that is lowest at a charge of +2, by 0.40 eV in PBEsol. Its other charges were started only there, and on another site its levels may differ.", "VASP then ran HSE06 on two of the defect's structures and on the perfect cell, with the atoms held. Those are the states that were stable in r²SCAN or might become so, and the hybrid hasn't tested any other charge. The valence-band top is the perfect cell's highest level, moved by r²SCAN's step from its k-point to the true top, and the gap of 0.1 eV is HSE06's by our DFT code. Spin–orbit coupling is left out, and may narrow that gap by up to a few tenths of an eV.", "The defect is neutral at every Fermi level, with no level found in the gap. No positive state was found to be stable in the gap (though the crossing (+2/0) lies only 0.07 eV inside the valence band). No negative state was found to be stable in the gap.", "Counting from the valence-band top, the study from r²SCAN+rVV10's energies, in the same gap, has no level in the gap.", "At a charge of 0, its 3 nearest Sb (at first 2.74 to 2.95 Å away) move by up to 0.3 Å inwards.", "No run was made at a negative charge, since the search stops where PBEsol shows no level of the defect's own for more electrons, so such a state isn't ruled out. Not every starting structure settled in the search for a distortion that traps an electron at a charge of +2, so a lower state at a charge of +1 may have been missed.", "In r²SCAN+rVV10 the crystal's bands meet or nearly do, so its step to the valence-band top is rough.", "The remaining notes are on the crystal's structure and ground state.", "The crystal's relaxation moved far from the starting structure.", "The ground state's bands, in r²SCAN+rVV10, touch or overlap only slightly, and that functional can close a real gap."]}, "run_times": {"this_property": ["Our DFT code, r²SCAN single point, 2 runs (9 atoms): 7 s (48 k-points) and 19 s (160 k-points) on 4 vCPUs.", "Our DFT code, r²SCAN single point (9 atoms, 400 k-points): 10 s on 16 vCPUs (Intel Xeon).", "Our DFT code, r²SCAN single point with band energies (9 atoms, 200 k-points, bands at 241 k-points): 10 s on 16 vCPUs (AMD EPYC).", "Our DFT code, r²SCAN single point with band energies, 2 runs (9 atoms, 200 k-points): 23 s (bands at 33 k-points) and 31 s (bands at 65 k-points) on 4 vCPUs (Intel Xeon 6975P-C).", "Our DFT code, HSE06 single point with band energies, 4 runs (9 atoms, 81 k-points): from 2.6 min (bands at 9 k-points) to 7.8 min (bands at 10 k-points) on 16 vCPUs, summing to 20 min.", "Our DFT code, r²SCAN single point with band energies (9 atoms, 108 k-points, bands at 4 k-points): 6 s on 16 vCPUs (Intel Xeon).", "Our DFT code, r²SCAN DFPT permittivity and Born charges with their ground state (9 atoms, 36 k-points): 8.3 min on 4 vCPUs (AMD EPYC 9R45).", "Our DFT code, r²SCAN DFPT Γ-point phonons with their ground state (9 atoms, 36 k-points): 29 min on 4 vCPUs (Intel Xeon 6975P-C).", "pydefect, finite-size charge corrections, 7 runs: 2 to 4 s each on 4 vCPUs, summing to 18 s.", "Its runs, timed or not, include those on the perfect crystal, and the semilocal search for the defect's structures."]}}